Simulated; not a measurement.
{"layers_of": "C6H6", "formula": "C6H6", "series": "Only the coverage changes.", "abbreviations": {"C6H6": "benzene, C6H6"}, "face": "tetragonal MoSi₂(110)", "about": "Part of a network of reactions for the thermal atomic layer deposition of MoSi2 on itself. The slab was cut from the crystal at rev-vdW-DF2's lattice (a = 3.215, c = 7.867 Å), and is 6.8 Å thick, with its lowest 50% of atoms held and Mo and Si outermost. In rev-vdW-DF2 its surface energy is 8% above that of the lowest face that was tried, (112), at chemical potentials midway between those of the film's equilibria with its two neighbouring solids. In rev-vdW-DF2's tests of this slab with Cl, CO and an adatom, a finer k-mesh than the energies' moved an energy of adsorption by up to 0.005 eV (0.2%), a wider cell (where the site was the same) by 0.007 eV (0.3%), and more held layers by 0.04 eV (2.1%), where the percentages are of those energies' mean size. The film is taken to be this form of the crystal, though it may grow in another, or be amorphous.", "method": "Plane-wave PAW DFT in our DFT code. rev-vdW-DF2 made the structures and vibrations, from starts that learned potentials proposed, and r²SCAN+rVV10, optB88-vdW and RPBE are single points on those structures. optB88-vdW is close kin to rev-vdW-DF2, so their agreement shows little. RPBE has no dispersion, so it binds large fragments too weakly, to the slab and to each other. A star marks what is adsorbed. Energies are electronic, with no zero-point energy unless they say so. PET-MAD ran with D3 dispersion. The slab is Mo36Si72, with its lowest 54 atoms held, in a cell of 1.61 nm² by 25 Å, with a dipole correction. Its k-mesh is 2×2 shifted for structures and 3×3 shifted for energies, which are extrapolated from a Gaussian smearing of 0.2 eV. Each energy had a search for lower electronic states. rev-vdW-DF2's also tested for a magnet, and the other methods have spin only where it found one. Each layer is the lowest that was found with every copy whole and touching the slab, and with no atom of the slab over about 1.8 Å from its site. It has to repeat with the cell, so an order that doesn't fit is missed. Copies may not come within bonding distance, of about 1.25 single bonds, except by metal, Si or B atoms, or as bare P. Nothing here tests a layer against breaking up, or against a compound of the film. The cell holds only a few copies, and some counts can't pack evenly in it. So where the binding jumps, and by how much, depends on the cell as well as on the ligand. ", "known_errors": ["Against 9 binding energies of H, O and small molecules on Ru, Rh and Ir, derived from measurements, the mean absolute error was 0.33 eV (29% of the mean size) in rev-vdW-DF2, 0.49 (43%) in r²SCAN+rVV10, 0.33 (29%) in optB88-vdW and 0.29 (25%) in RPBE. In rev-vdW-DF2, all of them were too strong. RPBE's error is mostly that of NH₃ and two alkanes, which it binds too weakly or not at all. In rev-vdW-DF2, 7 differences between them of over 0.2 eV (0.61 on average) were 25% off, and 100% had the right sign. So rev-vdW-DF2 missed our pass mark (0.2 eV and 25%, with differences under 50% off and 85% right in sign). Trends between faces are barely tested. No measured case had a halogen, a precursor or a large ligand, or was on Mo or a compound.", "Against the 7 densest layers seen in vacuum on Ru and Rh, the mean absolute error was 0.10 of a layer (17% of the mean size) in rev-vdW-DF2, 0.14 (23%) in r²SCAN+rVV10, 0.10 (17%) in optB88-vdW and 0.08 (14%) in RPBE. Ours end where one more molecule binds by under 30 kT, partly at assumed temperatures, and Cl's and Br's were 56% and 31% too dense in rev-vdW-DF2, though slow sticking may limit the measured ones. Against 2 measured falls of binding with coverage on Ru, the mean absolute error was 0.18 eV (41% of the mean size) in rev-vdW-DF2, 0.15 (34%) in r²SCAN+rVV10, 0.18 (40%) in optB88-vdW and 0.07 (16%) in RPBE. So rev-vdW-DF2 met our pass mark (20% in the layers, and 0.2 eV and 50% in the falls). No measured case was of a large ligand, or on Mo or a compound.", "For 42 random fragments and faces, a search twice as long from another seed differed by 0.010 eV a copy on average over 216 counts (4% of their mean change with coverage), and 0.24 at worst, where no atom of the slab had moved by over 0.8 Å. Where one had, it was 0.037 eV a copy on average over 69 counts (11% of their mean change with coverage), and 0.23 at worst.", "In 54 random cases with no spin in the narrower cells, VASP's r²SCAN+rVV10 gave the changes in a copy's mean energy with coverage within 0.011 eV of this program's on average (2.4% of their mean size), and 0.05 eV at worst."], "search": "At each count the learned potential PET-MAD began 64 to 96 relaxations, of ordered and random arrangements and of changes to the lowest. Another learned potential also ranked the lowest, with short anneals. DFT relaxed up to 5 of each count, and a lower one may exist.", "reaction": "C6H6(g) → C6H6*", "how_to_read": "A further copy's energy is the mean for those added since the row before. Structures have z from the clean slab's highest atom, and leave out H. Distances between copies leave out H.", "clean_face_in_rev-vdW-DF2": {"sides_Å": [[13.63, 0.0], [-6.8, 11.81]], "repeats_of_its_smallest_cell": 9, "work_function_eV": 4.45, "highest_atoms_Å": "Si -3.42 7.22 -2.26; Si -1.15 3.29 -2.26; Si 1.13 7.23 -2.26; Si -5.68 11.16 -2.26; Si 3.40 3.29 -2.26; Si 5.67 7.23 -2.26; Si -1.14 11.16 -2.26; Si 7.94 3.29 -2.26; Si 3.40 11.16 -2.26; Si -1.11 8.52 -2.26; Si 1.15 4.58 -2.26; Si 3.43 8.52 -2.26; Si 3.42 0.65 -2.26; Si 5.70 4.58 -2.26; Si 7.97 8.52 -2.26; Si 7.97 0.65 -2.26; Si 10.24 4.58 -2.26; Si 12.51 0.65 -2.26; Mo -3.40 9.84 -2.31; Mo -1.13 5.90 -2.31; Mo 1.14 9.84 -2.31; Mo 1.14 1.97 -2.31; Mo 3.41 5.90 -2.31; Mo 5.69 9.84 -2.31; Mo 5.68 1.97 -2.31; Mo 7.96 5.90 -2.31; Mo 10.22 1.97 -2.31; Si -2.30 9.20 0.00; Si -0.03 5.27 0.00; Si 2.25 9.21 0.00; Si 2.24 1.33 0.00; Si 4.51 5.27 0.00; Si 6.79 9.20 0.00; Si 6.78 1.33 0.00; Si 9.06 5.27 0.00; Si 11.33 1.33 0.00; Si -2.23 6.54 0.00; Si 0.04 2.60 0.00; Si 2.31 6.54 0.00; Si -4.50 10.48 0.00; Si 4.58 2.60 0.00; Si 6.85 6.54 0.00; Si 0.04 10.48 0.00; Si 9.12 2.60 0.00; Si 4.59 10.48 0.00; Mo -4.54 7.87 -0.11; Mo -2.27 3.94 -0.11; Mo 0.01 7.87 -0.11; Mo 0.00 0.00 -0.11; Mo 2.27 3.94 -0.11; Mo 4.55 7.87 -0.11; Mo 4.54 0.00 -0.11; Mo 6.82 3.94 -0.11; Mo 9.09 0.00 -0.11"}, "layers": [{"copies": 1, "per_nm²": 0.6, "each_further_copy_eV": {"rev-vdW-DF2": -0.78, "r²SCAN+rVV10": -0.82, "optB88-vdW": -0.82, "RPBE": 0.31, "range": "1.13 eV, 166% of their mean size (0.04 eV without RPBE)", "signs": "differ, but only by RPBE's"}, "in_rev-vdW-DF2": {"copies_by_their_bonds": {"no bond to the slab": 1}, "mean_bader_charge_e": -0.05, "work_function_eV": 4.13, "largest_move_of_a_slab_atom_Å": 0.07, "structure_Å": "C 5.29 7.64 2.71; C 4.04 8.28 2.70; C 3.95 9.65 3.05; C 5.10 10.36 3.38; C 6.35 9.71 3.39; C 6.44 8.37 3.06"}}, {"copies": 2, "per_nm²": 1.2, "each_further_copy_eV": {"rev-vdW-DF2": -0.76, "r²SCAN+rVV10": -0.79, "optB88-vdW": -0.82, "RPBE": 0.35, "range": "1.17 eV, 172% of their mean size (0.06 eV without RPBE)", "signs": "differ, but only by RPBE's"}, "mean_of_all_copies_eV": {"rev-vdW-DF2": -0.77, "r²SCAN+rVV10": -0.81, "optB88-vdW": -0.82, "RPBE": 0.33}, "in_rev-vdW-DF2": {"copies_by_their_bonds": {"no bond to the slab": 2}, "to_the_nearest_other_copy_Å": "5.07", "mean_bader_charge_e": -0.07, "work_function_eV": 3.92, "largest_move_of_a_slab_atom_Å": 0.07, "structure_Å": "C 3.82 5.42 3.41; C 5.05 5.98 3.08; C 5.15 7.34 2.72; C 3.99 8.14 2.71; C 2.75 7.56 3.06; C 2.66 6.22 3.40; C -2.85 9.35 3.40; C -4.08 10.04 3.41; C -4.13 11.38 3.07; C -2.95 12.07 2.71; C -1.72 11.39 2.71; C -1.68 10.02 3.06"}}, {"copies": 3, "per_nm²": 1.9, "each_further_copy_eV": {"rev-vdW-DF2": -0.74, "r²SCAN+rVV10": -0.78, "optB88-vdW": -0.83, "RPBE": 0.36, "range": "1.19 eV, 176% of their mean size (0.09 eV without RPBE)", "signs": "differ, but only by RPBE's"}, "mean_of_all_copies_eV": {"rev-vdW-DF2": -0.76, "r²SCAN+rVV10": -0.8, "optB88-vdW": -0.82, "RPBE": 0.34}, "in_rev-vdW-DF2": {"copies_by_their_bonds": {"no bond to the slab": 3}, "to_the_nearest_other_copy_Å": "5.01 to 5.08", "mean_bader_charge_e": -0.09, "work_function_eV": 3.79, "largest_move_of_a_slab_atom_Å": 0.07, "structure_Å": "C 5.18 -0.26 2.72; C 6.37 0.40 3.09; C 6.35 1.75 3.43; C 5.13 2.45 3.43; C 3.96 1.81 3.09; C 3.97 0.44 2.72; C 5.08 10.32 3.43; C 3.93 9.61 3.08; C 4.01 8.25 2.72; C 5.26 7.60 2.72; C 6.42 8.33 3.09; C 6.33 9.67 3.44; C 10.80 4.39 2.72; C 10.85 5.75 3.10; C 12.06 6.34 3.44; C 13.24 5.58 3.44; C 13.21 4.24 3.09; C 11.99 3.63 2.72"}}, {"copies": 4, "per_nm²": 2.5, "each_further_copy_eV": {"rev-vdW-DF2": -0.52, "r²SCAN+rVV10": -0.58, "optB88-vdW": -0.66, "RPBE": 0.58, "range": "1.24 eV, 212% of their mean size (0.14 eV without RPBE)", "signs": "differ, but only by RPBE's"}, "mean_of_all_copies_eV": {"rev-vdW-DF2": -0.7, "r²SCAN+rVV10": -0.74, "optB88-vdW": -0.78, "RPBE": 0.4}, "in_rev-vdW-DF2": {"copies_by_their_bonds": {"no bond to the slab": 4}, "to_the_nearest_other_copy_Å": "3.53 to 3.81", "mean_bader_charge_e": -0.08, "work_function_eV": 3.63, "largest_move_of_a_slab_atom_Å": 0.07, "structure_Å": "C 5.28 -0.08 2.74; C 6.22 0.91 3.11; C 5.79 2.18 3.46; C 4.42 2.50 3.45; C 3.49 1.53 3.10; C 3.91 0.23 2.74; C 4.35 9.71 3.12; C 4.10 8.37 2.74; C 5.16 7.45 2.73; C 6.46 7.87 3.10; C 6.69 9.19 3.46; C 5.62 10.11 3.47; C 9.62 2.53 3.64; C 9.64 3.82 3.16; C 10.85 4.38 2.67; C 12.02 3.60 2.67; C 11.98 2.27 3.14; C 10.79 1.74 3.63; C 0.66 6.67 3.41; C 0.22 5.97 4.53; C -1.03 6.27 5.09; C -1.83 7.26 4.52; C -1.39 7.96 3.40; C -0.14 7.66 2.84"}}, {"copies": 5, "per_nm²": 3.1, "each_further_copy_eV": {"rev-vdW-DF2": -0.53, "r²SCAN+rVV10": -0.64, "optB88-vdW": -0.71, "RPBE": 0.42, "range": "1.13 eV, 197% of their mean size (0.18 eV without RPBE)", "signs": "differ, but only by RPBE's"}, "mean_of_all_copies_eV": {"rev-vdW-DF2": -0.67, "r²SCAN+rVV10": -0.72, "optB88-vdW": -0.77, "RPBE": 0.4}, "in_rev-vdW-DF2": {"copies_by_their_bonds": {"no bond to the slab": 4, "H to 1 Mo": 1}, "bonds_to_the_slab_Å": {"H–Mo": "2.11"}, "to_the_nearest_other_copy_Å": "3.43 to 3.66", "mean_bader_charge_e": -0.06, "work_function_eV": 3.42, "largest_move_of_a_slab_atom_Å": 0.07, "structure_Å": "C 3.13 11.52 2.74; C 1.84 12.08 2.75; C 1.67 13.42 3.16; C 2.77 14.18 3.52; C 4.06 13.62 3.50; C 4.24 12.30 3.12; C 0.41 9.09 4.80; C -0.72 8.52 5.41; C -1.44 7.52 4.76; C -1.04 7.09 3.49; C 0.08 7.66 2.89; C 0.81 8.65 3.54; C 15.76 4.05 2.77; C 16.55 5.03 3.37; C 16.13 5.61 4.57; C 14.93 5.20 5.17; C 14.15 4.22 4.56; C 14.56 3.64 3.36; C 9.00 6.28 3.11; C 9.19 7.62 2.77; C 8.12 8.53 2.85; C 6.86 8.08 3.27; C 6.67 6.74 3.60; C 7.74 5.83 3.52; C 4.28 -1.09 3.40; C 4.66 0.12 2.81; C 4.24 1.34 3.35; C 3.40 1.34 4.47; C 2.99 0.13 5.03; C 3.44 -1.08 4.50"}}, {"copies": 6, "per_nm²": 3.7, "each_further_copy_eV": {"rev-vdW-DF2": -0.39, "r²SCAN+rVV10": -0.46, "optB88-vdW": -0.56, "RPBE": 0.7, "range": "1.26 eV, 239% of their mean size (0.17 eV without RPBE)", "signs": "differ, but only by RPBE's"}, "mean_of_all_copies_eV": {"rev-vdW-DF2": -0.62, "r²SCAN+rVV10": -0.68, "optB88-vdW": -0.73, "RPBE": 0.45}, "in_rev-vdW-DF2": {"copies_by_their_bonds": {"H to 1 Mo": 3, "no bond to the slab": 3}, "bonds_to_the_slab_Å": {"H–Mo": "2.13 to 2.14"}, "to_the_nearest_other_copy_Å": "3.32 to 3.38", "mean_bader_charge_e": -0.06, "work_function_eV": 3.29, "largest_move_of_a_slab_atom_Å": 0.04, "structure_Å": "C 9.13 6.82 3.40; C 8.46 6.50 4.58; C 7.53 7.40 5.11; C 7.27 8.61 4.46; C 7.94 8.93 3.28; C 8.87 8.02 2.75; C 4.48 -1.02 3.40; C 3.74 -1.29 4.55; C 2.84 -0.34 5.04; C 2.69 0.88 4.38; C 3.42 1.16 3.23; C 4.31 0.20 2.73; C 6.80 2.91 3.40; C 6.08 2.63 4.57; C 5.18 3.58 5.07; C 5.01 4.80 4.42; C 5.72 5.08 3.25; C 6.61 4.13 2.74; C 1.31 6.83 3.19; C 1.20 5.88 4.21; C -0.03 5.69 4.85; C -1.15 6.42 4.46; C -1.04 7.34 3.41; C 0.19 7.54 2.78; C 3.57 10.83 3.18; C 3.46 9.88 4.19; C 2.23 9.65 4.81; C 1.10 10.37 4.41; C 1.20 11.29 3.37; C 2.43 11.52 2.75; C 12.65 2.89 3.22; C 12.52 1.96 4.25; C 11.29 1.78 4.88; C 10.17 2.51 4.47; C 10.29 3.41 3.41; C 11.53 3.60 2.78"}}], "denser_layers": "With 7 copies PET-MAD's relaxations left no such layer: a copy rose out of contact with the slab (57 starts); two copies came within bonding distance (7 starts). DFT didn't try that count. So the last row is where the search ended, and a real layer may saturate before or after it.", "whether_the_methods_agree_on_further_copies": {"margin_eV": 0.05, "on_each_member's_sign": {"agree": 0, "disagree": 6}, "on_each_pair's_order": {"agree": 11, "disagree": 0, "too_close_to_tell": 4}}, "run_times": ["a search for a fragment's layers with the learned potential PET-MAD (216 atoms): 4,947 s on 16 vCPUs (AMD EPYC).", "anneals by molecular dynamics, and relaxations with a learned potential, and not DFT, 6 runs (120 to 180 atoms): 95 to 174 s each on one shared H100.", "relaxations with a learned potential, and not DFT, 6 runs (120 to 180 atoms): 2 to 5 s each on one shared H100.", "rev-vdW-DF2 relaxation of a slab in our DFT code, 27 runs (108 to 180 atoms): 53 to 1,262 s each on 16 vCPUs (AMD EPYC, Intel Xeon).", "rev-vdW-DF2 single point on a slab in our DFT code, with a search for lower electronic states, 8 runs (108 to 180 atoms): 39 to 999 s each on 16 vCPUs (AMD EPYC, Intel Xeon).", "r²SCAN+rVV10 single point on a slab in our DFT code, with a search for lower electronic states, 7 runs (108 to 180 atoms): 244 to 1,779 s each on 16 vCPUs (AMD EPYC, Intel Xeon).", "optB88-vdW single point on a slab in our DFT code, with a search for lower electronic states, 7 runs (108 to 180 atoms): 64 to 145 s each on 16 vCPUs (AMD EPYC, Intel Xeon).", "RPBE single point on a slab in our DFT code, with a search for lower electronic states, 7 runs (108 to 180 atoms): 53 to 115 s each on 16 vCPUs (AMD EPYC, Intel Xeon)."]}